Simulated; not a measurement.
{"material": "Sb(0001) on VB(101) (CrB structure)", "family": "metal films on borides", "design": {"metal": "Sb(0001)", "substrate": "VB(101)"}, "interface": "Sb(0001) on VB(101) (CrB structure)", "metal_structure": "α-arsenic", "model": "A clean film on a clean face, at 0 K. It is strained to a common cell with at least six of its atoms to a layer, and never to a smaller one or a multiple of that, even where the two lattices match, so it usually meets the face at many different sites. The work of adhesion is the work to part them, or twice the metal's surface energy if that is less. The contact angle follows from it by the Young–Dupré equation.", "method": "r²SCAN+rVV10 with PAW at 450 eV, in the DFT code. The learned potential PET-MAD searched for the face's reconstruction and the film's placing, and DFT relaxed the lowest that it found, with the ceramic's lower half held and the film's outer layers rigid. There is no dipole correction. Each material's crystal and surface energy, and an insulator's band edges, were calculated once beforehand, and aren't among this design's timed runs.", "check_against_measurements": {"summary": "The work of adhesion was compared with published wetting, mostly read at second hand (Samsonov 1973, Passerone 2006 and 2007, and others). Nearly all is of liquid drops, whose works were divided by 0.78, the median ratio of the liquids' measured tensions to the calculated surface energies. On 18 pairs, changes were 1.21 J/m² off, against 1.36 for predicting none. All 18 were calculated to wet fully, though 13 were measured at over 90°, perhaps on oxidised faces. Each value is then twice the metal's surface energy, whatever the substrate. With one disputed pair, Cu on TiB₂, the method is no better than predicting no change. The height is unchecked. Those pairs are all on TiB₂, ZrB₂ and HfB₂, so the other borides are unchecked, as are films of Sb, Bi and compounds.", "properties": {"work of adhesion": {"bar": "missed, with an error in a change of 1.21 J/m² where at most 0.45 was allowed, and 55% of signs right where 80% were needed", "least_change_taken_as_resolved": "1.3 J/m²"}}}, "known_limit": "The work to part is the strained film's, while the metal's surface energy is the unstrained one. The contact angle, the cap on the work of adhesion and any interface energy therefore mix the two, and may be biased where the strain changes the film's area by over 5%, as it does in this cell. The size of that bias wasn't calculated.", "warnings": ["To fit the cell, the film is strained by over 7% in one direction, far more than a thick film would hold. The work to part is that strained film's, while the metal's surface energy, which sets the contact angle and caps the work of adhesion, is the unstrained one."], "caution": "Some of these results are doubtful; see the notes after them.", "work_of_adhesion_J_per_m2": 0.6, "work_to_part_J_per_m2": 1.53, "work_to_part_before_sides_relax_J_per_m2": 2.53, "work_to_part_by_PET_MAD_J_per_m2": 1.28, "contact_angle_degrees": 0, "metal_surface_energy_J_per_m2": 0.3, "ceramic_surface_energy_mean_of_both_faces_J_per_m2": 3.91, "first_layer_above_highest_ceramic_atom_angstrom": 1.73, "first_layer_to_nearest_ceramic_atom": {"Sb–V": {"least_angstrom": 2.64, "mean_angstrom": 2.71}, "Sb–B": {"least_angstrom": 2.32, "mean_angstrom": 2.5}}, "in_the_top_angstrom_of_a_cell_of_the_bare_face": "4 B and 2 V", "area_angstrom2": 135.2, "film_principal_strains": [-0.0025, -0.0716], "angle_as_laid_between_film_shortest_in_plane_bond_and_face_shortest_repeat_degrees": 0.0, "k_mesh": [6, 1, 1], "crystals": ["VB is indexed in Cmcm, with a = 3.025 Å, b = 7.993 Å, c = 2.954 Å, as DFT relaxed it. It started from the Crystallography Open Database's entry 2107291, which PET-MAD relaxed first.", "Sb is indexed in R-3m, with a = 4.328 Å, c = 11.344 Å, as DFT relaxed it. It started from the Crystallography Open Database's entry 9009655, which PET-MAD relaxed first."], "structure_relaxed_by_PET_MAD": {"cell_angstrom": [[4.228, 0.0, 0.0], [0.0, 31.974, 0.0], [0.0, 0.0, 30.425]], "elements": ["V", "V", "V", "V", "V", "V", "V", "V", "B", "B", "B", "B", "B", "B", "B", "B", "V", "V", "V", "V", "V", "V", "V", "V", "B", "B", "B", "B", "B", "B", "B", "B", "V", "V", "V", "V", "V", "V", "V", "V", "B", "B", "B", "B", "B", "B", "B", "B", "V", "V", "V", "V", "V", "V", "V", "V", "B", "B", "B", "B", "B", "B", "B", "B", "V", "V", "V", "V", "B", "B", "B", "B", "V", "V", "V", "V", "B", "B", "B", "B", "V", "V", "V", "V", "V", "V", "V", "V", "B", "B", "B", "B", "B", "B", "B", "B", "V", "V", "V", "V", "V", "V", "V", "V", "B", "B", "B", "B", "B", "B", "B", "B", "V", "V", "V", "V", "V", "V", "V", "V", "B", "B", "B", "B", "B", "B", "B", "B", "Sb", "Sb", "Sb", "Sb", "Sb", "Sb", "Sb", "Sb", "Sb", "Sb", "Sb", "Sb", "Sb", "Sb", "Sb", "Sb", "Sb", "Sb", "Sb", "Sb", "Sb", "Sb", "Sb", "Sb", "Sb", "Sb", "Sb", "Sb", "Sb", "Sb", "Sb", "Sb", "Sb", "Sb", "Sb", "Sb", "Sb", "Sb", "Sb", "Sb", "Sb", "Sb", "Sb", "Sb", "Sb", "Sb", "Sb", "Sb", "Sb", "Sb", "Sb", "Sb", "Sb", "Sb"], "positions_angstrom": [[0.553, 5.207, 5.536], [0.553, 13.201, 5.536], [0.553, 21.194, 5.536], [0.553, 29.187, 5.536], [2.667, 6.782, 5.536], [2.667, 14.775, 5.536], [2.667, 22.769, 5.536], [2.667, 30.762, 5.536], [0.595, 7.44, 5.5], [0.595, 15.433, 5.5], [0.595, 23.427, 5.5], [0.595, 31.42, 5.5], [2.708, 4.549, 5.5], [2.708, 12.542, 5.5], [2.708, 20.536, 5.5], [2.708, 28.529, 5.5], [1.637, 1.156, 6.544], [1.637, 9.149, 6.544], [1.637, 17.142, 6.544], [1.637, 25.136, 6.544], [3.752, 2.84, 6.545], [3.752, 10.834, 6.545], [3.752, 18.827, 6.545], [3.752, 26.821, 6.545], [1.644, 3.463, 6.384], [1.644, 11.456, 6.384], [1.644, 19.45, 6.384], [1.644, 27.443, 6.384], [3.758, 0.533, 6.384], [3.758, 8.526, 6.384], [3.758, 16.52, 6.384], [3.758, 24.513, 6.384], [2.731, 5.187, 7.592], [2.731, 13.18, 7.592], [2.731, 21.174, 7.592], [2.731, 29.167, 7.592], [0.617, 6.803, 7.592], [0.617, 14.796, 7.592], [0.617, 22.79, 7.592], [0.617, 30.783, 7.592], [2.738, 7.508, 7.57], [2.738, 15.501, 7.57], [2.738, 23.494, 7.57], [2.738, 31.488, 7.57], [0.624, 4.482, 7.57], [0.624, 12.476, 7.57], [0.624, 20.469, 7.57], [0.624, 28.463, 7.57], [3.812, 1.181, 8.627], [3.812, 9.174, 8.627], [3.812, 17.168, 8.627], [3.812, 25.161, 8.627], [1.698, 2.816, 8.627], [1.698, 10.809, 8.627], [1.698, 18.803, 8.627], [1.698, 26.796, 8.627], [3.812, 3.495, 8.627], [3.812, 11.488, 8.627], [3.812, 19.481, 8.627], [3.812, 27.475, 8.627], [1.698, 0.502, 8.627], [1.698, 8.496, 8.627], [1.698, 16.489, 8.627], [1.698, 24.482, 8.627], [0.666, 5.178, 9.714], [0.664, 13.177, 9.698], [0.671, 21.166, 9.711], [0.668, 29.152, 9.718], [0.668, 7.493, 9.708], [0.672, 15.479, 9.713], [0.668, 23.479, 9.706], [0.677, 31.466, 9.708], [2.782, 6.815, 9.719], [2.78, 14.806, 9.723], [2.78, 22.802, 9.719], [2.789, 30.784, 9.703], [2.784, 4.506, 9.71], [2.782, 12.498, 9.694], [2.787, 20.489, 9.711], [2.782, 28.476, 9.706], [1.762, 1.191, 10.744], [1.749, 9.184, 10.758], [1.752, 17.166, 10.744], [1.75, 25.177, 10.735], [3.866, 2.815, 10.737], [3.864, 10.808, 10.73], [3.872, 18.787, 10.741], [3.864, 26.782, 10.736], [1.747, 3.509, 10.758], [1.746, 11.497, 10.731], [1.767, 19.476, 10.764], [1.742, 27.473, 10.761], [3.886, 0.511, 10.752], [3.861, 8.494, 10.769], [3.864, 16.473, 10.757], [3.857, 24.484, 10.756], [2.834, 5.166, 11.818], [2.814, 13.155, 11.8], [2.838, 21.163, 11.844], [2.835, 29.111, 11.8], [0.713, 6.832, 11.799], [0.719, 14.818, 11.843], [0.714, 22.843, 11.803], [0.729, 30.814, 11.855], [2.835, 7.5, 11.879], [2.835, 15.486, 11.908], [2.822, 23.502, 11.895], [2.831, 31.515, 11.757], [0.713, 4.505, 11.898], [0.692, 12.487, 11.796], [0.714, 20.452, 11.797], [0.712, 28.462, 11.902], [3.917, 1.221, 12.852], [3.932, 9.215, 12.856], [3.941, 17.192, 12.813], [3.918, 25.174, 12.836], [1.824, 2.817, 12.834], [1.788, 10.814, 12.789], [1.824, 18.815, 12.901], [1.796, 26.777, 12.85], [3.928, 3.434, 12.813], [3.892, 11.449, 12.805], [3.909, 19.433, 12.783], [3.892, 27.398, 12.824], [1.807, 0.555, 12.831], [1.808, 8.505, 12.856], [1.835, 16.572, 12.822], [1.783, 24.567, 12.819], [2.165, 9.382, 15.067], [2.494, 4.719, 14.758], [1.178, 33.598, 15.222], [0.635, 15.83, 14.855], [0.845, 12.878, 14.366], [-0.593, 24.244, 15.426], [1.006, 21.345, 14.046], [-1.24, 30.729, 13.948], [1.392, 27.579, 15.487], [4.644, 7.149, 14.552], [0.344, 4.011, 16.67], [-1.026, 31.796, 16.771], [2.705, 15.39, 16.921], [-1.29, 12.61, 16.519], [1.549, 22.784, 16.709], [-0.406, 18.83, 15.036], [1.163, 29.844, 17.328], [-0.694, 26.483, 17.159], [2.223, 10.936, 19.633], [0.344, 7.383, 19.633], [-1.536, 3.831, 19.633], [1.753, 18.041, 19.633], [-0.126, 14.489, 19.633], [1.283, 25.147, 19.633], [-0.596, 21.594, 19.633], [0.813, 32.252, 19.633], [-1.066, 28.699, 19.633], [0.187, 9.752, 21.144], [2.536, 6.199, 21.144], [0.657, 34.62, 21.144], [-0.283, 16.857, 21.144], [2.066, 13.304, 21.144], [-0.753, 23.962, 21.144], [1.596, 20.41, 21.144], [-1.222, 31.068, 21.144], [1.127, 27.515, 21.144], [2.379, 8.568, 23.415], [0.5, 5.015, 23.415], [-1.379, 33.436, 23.415], [1.91, 15.673, 23.415], [0.03, 12.12, 23.415], [1.44, 22.778, 23.415], [-0.44, 19.226, 23.415], [0.97, 29.883, 23.415], [-0.909, 26.331, 23.415], [2.223, 10.936, 24.925], [0.344, 7.383, 24.925], [-1.536, 3.831, 24.925], [1.753, 18.041, 24.925], [-0.126, 14.489, 24.925], [1.283, 25.147, 24.925], [-0.596, 21.594, 24.925], [0.813, 32.252, 24.925], [-1.066, 28.699, 24.925]]}, "structure_relaxed_by_DFT": {"cell_angstrom": [[4.228, 0.0, 0.0], [0.0, 31.974, 0.0], [0.0, 0.0, 30.425]], "elements": ["V", "V", "V", "V", "V", "V", "V", "V", "B", "B", "B", "B", "B", "B", "B", "B", "V", "V", "V", "V", "V", "V", "V", "V", "B", "B", "B", "B", "B", "B", "B", "B", "V", "V", "V", "V", "V", "V", "V", "V", "B", "B", "B", "B", "B", "B", "B", "B", "V", "V", "V", "V", "V", "V", "V", "V", "B", "B", "B", "B", "B", "B", "B", "B", "V", "V", "V", "V", "B", "B", "B", "B", "V", "V", "V", "V", "B", "B", "B", "B", "V", "V", "V", "V", "V", "V", "V", "V", "B", "B", "B", "B", "B", "B", "B", "B", "V", "V", "V", "V", "V", "V", "V", "V", "B", "B", "B", "B", "B", "B", "B", "B", "V", "V", "V", "V", "V", "V", "V", "V", "B", "B", "B", "B", "B", "B", "B", "B", "Sb", "Sb", "Sb", "Sb", "Sb", "Sb", "Sb", "Sb", "Sb", "Sb", "Sb", "Sb", "Sb", "Sb", "Sb", "Sb", "Sb", "Sb", "Sb", "Sb", "Sb", "Sb", "Sb", "Sb", "Sb", "Sb", "Sb", "Sb", "Sb", "Sb", "Sb", "Sb", "Sb", "Sb", "Sb", "Sb", "Sb", "Sb", "Sb", "Sb", "Sb", "Sb", "Sb", "Sb", "Sb", "Sb", "Sb", "Sb", "Sb", "Sb", "Sb", "Sb", "Sb", "Sb"], "positions_angstrom": [[0.553, 5.207, 5.536], [0.553, 13.201, 5.536], [0.553, 21.194, 5.536], [0.553, 29.187, 5.536], [2.667, 6.782, 5.536], [2.667, 14.775, 5.536], [2.667, 22.769, 5.536], [2.667, 30.762, 5.536], [0.595, 7.44, 5.5], [0.595, 15.433, 5.5], [0.595, 23.427, 5.5], [0.595, 31.42, 5.5], [2.708, 4.549, 5.5], [2.708, 12.542, 5.5], [2.708, 20.536, 5.5], [2.708, 28.529, 5.5], [1.637, 1.156, 6.544], [1.637, 9.149, 6.544], [1.637, 17.142, 6.544], [1.637, 25.136, 6.544], [3.752, 2.84, 6.545], [3.752, 10.834, 6.545], [3.752, 18.827, 6.545], [3.752, 26.821, 6.545], [1.644, 3.463, 6.384], [1.644, 11.456, 6.384], [1.644, 19.45, 6.384], [1.644, 27.443, 6.384], [3.758, 0.533, 6.384], [3.758, 8.526, 6.384], [3.758, 16.52, 6.384], [3.758, 24.513, 6.384], [2.731, 5.187, 7.592], [2.731, 13.18, 7.592], [2.731, 21.174, 7.592], [2.731, 29.167, 7.592], [0.617, 6.803, 7.592], [0.617, 14.796, 7.592], [0.617, 22.79, 7.592], [0.617, 30.783, 7.592], [2.738, 7.508, 7.57], [2.738, 15.501, 7.57], [2.738, 23.494, 7.57], [2.738, 31.488, 7.57], [0.624, 4.482, 7.57], [0.624, 12.476, 7.57], [0.624, 20.469, 7.57], [0.624, 28.463, 7.57], [3.812, 1.181, 8.627], [3.812, 9.174, 8.627], [3.812, 17.168, 8.627], [3.812, 25.161, 8.627], [1.698, 2.816, 8.627], [1.698, 10.809, 8.627], [1.698, 18.803, 8.627], [1.698, 26.796, 8.627], [3.812, 3.495, 8.627], [3.812, 11.488, 8.627], [3.812, 19.481, 8.627], [3.812, 27.475, 8.627], [1.698, 0.502, 8.627], [1.698, 8.496, 8.627], [1.698, 16.489, 8.627], [1.698, 24.482, 8.627], [0.662, 5.167, 9.718], [0.66, 13.177, 9.691], [0.67, 21.161, 9.705], [0.661, 29.146, 9.71], [0.662, 7.493, 9.716], [0.67, 15.482, 9.7], [0.66, 23.48, 9.703], [0.679, 31.465, 9.711], [2.772, 6.82, 9.715], [2.781, 14.812, 9.704], [2.77, 22.806, 9.706], [2.789, 30.784, 9.697], [2.779, 4.503, 9.713], [2.776, 12.493, 9.686], [2.786, 20.485, 9.716], [2.777, 28.472, 9.705], [1.766, 1.196, 10.726], [1.744, 9.192, 10.734], [1.758, 17.161, 10.727], [1.742, 25.17, 10.722], [3.868, 2.809, 10.714], [3.859, 10.808, 10.717], [3.876, 18.767, 10.716], [3.858, 26.784, 10.72], [1.747, 3.511, 10.751], [1.739, 11.507, 10.731], [1.764, 19.464, 10.755], [1.735, 27.477, 10.758], [3.888, 0.515, 10.733], [3.849, 8.498, 10.756], [3.87, 16.464, 10.749], [3.847, 24.476, 10.751], [2.83, 5.157, 11.819], [2.815, 13.151, 11.772], [2.833, 21.142, 11.838], [2.822, 29.113, 11.799], [0.692, 6.856, 11.814], [0.726, 14.825, 11.792], [0.697, 22.839, 11.792], [0.734, 30.824, 11.848], [2.816, 7.489, 11.892], [2.85, 15.457, 11.92], [2.814, 23.483, 11.905], [2.832, 31.507, 11.736], [0.718, 4.508, 11.92], [0.689, 12.537, 11.825], [0.703, 20.462, 11.78], [0.704, 28.468, 11.913], [3.922, 1.227, 12.846], [3.906, 9.246, 12.822], [3.961, 17.193, 12.804], [3.902, 25.168, 12.83], [1.817, 2.785, 12.804], [1.787, 10.83, 12.788], [1.83, 18.811, 12.89], [1.788, 26.779, 12.838], [3.922, 3.413, 12.784], [3.882, 11.48, 12.793], [3.911, 19.42, 12.745], [3.882, 27.39, 12.825], [1.829, 0.554, 12.818], [1.784, 8.544, 12.818], [1.856, 16.568, 12.804], [1.77, 24.55, 12.826], [2.204, 9.386, 15.047], [2.503, 4.743, 14.623], [1.15, 33.71, 15.2], [0.698, 15.702, 14.762], [1.076, 12.746, 14.486], [-0.522, 24.21, 15.386], [1.059, 21.366, 14.013], [-1.233, 30.744, 13.942], [1.458, 27.586, 15.482], [4.578, 7.162, 14.525], [0.375, 4.211, 16.569], [-1.095, 31.864, 16.721], [2.77, 15.44, 16.822], [-1.056, 12.631, 16.614], [1.618, 22.741, 16.667], [-0.378, 18.863, 14.994], [1.127, 29.865, 17.297], [-0.645, 26.463, 17.114], [2.209, 10.924, 19.545], [0.33, 7.372, 19.545], [-1.549, 3.819, 19.545], [1.739, 18.03, 19.545], [-0.14, 14.477, 19.545], [1.27, 25.135, 19.545], [-0.61, 21.582, 19.545], [0.8, 32.24, 19.545], [-1.08, 28.687, 19.545], [0.173, 9.74, 21.055], [2.522, 6.188, 21.055], [0.643, 34.608, 21.055], [-0.297, 16.845, 21.055], [2.052, 13.293, 21.055], [-0.766, 23.951, 21.055], [1.583, 20.398, 21.055], [-1.236, 31.056, 21.055], [1.113, 27.503, 21.055], [2.366, 8.556, 23.326], [0.486, 5.003, 23.326], [-1.393, 33.424, 23.326], [1.896, 15.661, 23.326], [0.017, 12.108, 23.326], [1.426, 22.766, 23.326], [-0.453, 19.214, 23.326], [0.956, 29.872, 23.326], [-0.923, 26.319, 23.326], [2.209, 10.924, 24.837], [0.33, 7.372, 24.837], [-1.549, 3.819, 24.837], [1.739, 18.03, 24.837], [-0.14, 14.477, 24.837], [1.27, 25.135, 24.837], [-0.61, 21.582, 24.837], [0.8, 32.24, 24.837], [-1.08, 28.687, 24.837]]}, "work_of_adhesion_is_capped": "The calculated work to part is larger than the metal's own work of cohesion, so the work of adhesion is the latter. The work to part is the interface's, and a margin of under about 0.1 J/m² doesn't settle which would break first.", "notes_on_the_results": {"warnings": ["The first layer's atoms have moved sideways against one another by 1.2 Å in rms, so that layer has turned or rearranged under the rest of the film, and the results are for that structure. In PET-MAD this placing takes 1.28 J/m² to part, against a median of 1.16 for all 16.", "Relaxed from where they part, the two sides would give 1.91 J/m². The work to part is less, since a side lies lower when it's relaxed as it was first made.", "In every placing that PET-MAD tried, some atom left its layer, so this interface is not abrupt."]}, "run_times": ["search of a film's placings with PET-MAD (182 atoms): 308 s on 16 vCPUs (AMD EPYC).", "r²SCAN+rVV10 relaxation of a slab, 6 runs (54 to 182 atoms): 76 to 756 s each on 16 vCPUs (AMD EPYC)."]}